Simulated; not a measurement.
{"formula": "Y2ZrS5", "space_group": "Pnma", "property": "lattice thermal conductivity", "of": {"temperature_K": 600}, "method": {"name": "the phonons' Boltzmann equation with three-phonon, four-phonon and isotope scattering, and wave-like tunnelling between branches, on forces from r²SCAN", "program": "The DFT code, phono3py 4.13 and FourPhonon 1.3, with our own scripts for the force constants", "known_error": "In our test of r²SCAN near 300 K on 44 crystals that are bonded in three dimensions, it lay typically 13% above single crystals' measured values and 50% above polycrystals', and one in ten was off by a factor of 2."}, "notes": ["The crystal is taken as perfectly ordered, and any mixing of its elements on one kind of site, as in a solid solution, would usually lower the conductivity, and greatly if their masses differ widely.", "The conductivity is a mean over directions, for the perfect lattice as it is at 0 K, whether or not that survives to this temperature.", "The force constants were fitted to the forces in 46 randomly displaced supercells, with Born charges found by perturbation theory with r²SCAN.", "The strongest bonds set the cubic forces' share, which says little of a loosely held atom.", "The carriers' medians are weighted by the heat that each mode carries, and that of the free path needn't be the product of the other two. These medians follow whichever modes still carry the heat, so more scattering can raise them.", "Branches are counted from the lowest at each wavevector.", "The phonons' mesh has 245 wavevectors, and a listed mode's share of the heat is that of all its equivalent wavevectors together. The modes nearest Γ also stand for the longer waves that the mesh misses, so their shares, and those of the lowest frequencies, depend on the mesh.", "Tunnelling between branches is in the conductivity, and is left out of the shares of the heat and of the medians.", "The grains' walls are taken to scatter every phonon. The values by axis within one grain have the bulk crystal's tunnelling.", "An element's sites are numbered in the order in which the structure lists them.", "Wavevectors q are in the reciprocal axes of the conventional cell.", "The remaining notes are on the crystal's structure and ground state.", "The gap in r²SCAN is typically 20 to 30% too narrow, by our tests."], "structure": {"cell": {"a": 11.599, "b": 7.752, "c": 7.267}, "sites": [["Y", "8d", 0.1791, 0.0026, 0.0201], ["Zr", "4c", 0.494, 0.25, 0.0774], ["S", "4c", 0.208, 0.25, 0.3084], ["S", "4c", 0.3186, 0.25, 0.8305], ["S", "4c", 0.497, 0.25, 0.4487], ["S", "8d", 0.0949, 0.0366, 0.6597]], "relaxed_in": "r²SCAN", "starting_structure": "a calculated one from the Materials Project"}, "values": {"conductivity_W_per_m_K": 1.8, "conductivity_by_axis_W_per_m_K": {"a": 1.5, "b": 2.0, "c": 1.9}, "isotopically_pure_conductivity_W_per_m_K": 1.8, "conductivity_in_100_nm_grains_W_per_m_K": 1.5, "conductivity_by_axis_within_one_100_nm_grain_W_per_m_K": {"a": 1.2, "b": 1.6, "c": 1.6}, "frequency_below_which_heat_is_carried_in_100_nm_grains_cm-1": {"50%": 61, "90%": 162}, "percent_of_heat_by_the_lowest_three_branches_in_100_nm_grains": 63, "lattice_thermal_diffusivity_mm2_per_s": 0.91, "isochoric_heat_capacity_MJ_per_m3_K": 1.98, "heat_carriers": {"median_free_path_nm": 15, "median_speed_km_per_s": 3.0, "median_lifetime_ps": 4.8, "percent_of_heat_capacity_that_carries_half_the_heat": 0.59}, "frequency_below_which_heat_is_carried_cm-1": {"50%": 50, "90%": 144}, "percent_of_heat_by_frequency_cm-1": {"0 to 25": 10, "25 to 50": 40, "50 to 75": 20, "75 to 100": 10, "100 to 125": 5, "125 to 150": 5, "150 to 175": 3, "175 to 200": 1, "200 to 225": 1, "over 225": 5}, "percent_of_heat_by_branch": {"1": 24, "2": 23, "3": 24, "4": 3, "5": 3, "6": 1, "7 to 96": 23}, "modes_that_carry_the_most_heat": [{"branch": 3, "at": "q = (0, 1/7, 0)", "equivalent_wavevectors": 2, "frequency_cm-1": 38, "speed_km_per_s": 6.1, "lifetime_ps": 18, "percent_of_heat": 4.7}, {"branch": 3, "at": "q = (1/5, 0, 0)", "equivalent_wavevectors": 2, "frequency_cm-1": 31, "speed_km_per_s": 5.2, "lifetime_ps": 19, "percent_of_heat": 3.3}, {"branch": 3, "at": "q = (0, 0, 1/7)", "equivalent_wavevectors": 2, "frequency_cm-1": 38, "speed_km_per_s": 5.7, "lifetime_ps": 11, "percent_of_heat": 2.6}, {"branch": 3, "at": "q = (1/5, 0, 1/7)", "equivalent_wavevectors": 4, "frequency_cm-1": 50, "speed_km_per_s": 5.2, "lifetime_ps": 7.6, "percent_of_heat": 2.5}, {"branch": 2, "at": "q = (1/5, 1/7, 1/7)", "equivalent_wavevectors": 8, "frequency_cm-1": 36, "speed_km_per_s": 3.3, "lifetime_ps": 10, "percent_of_heat": 2.4}, {"branch": 2, "at": "q = (1/5, 0, 0)", "equivalent_wavevectors": 2, "frequency_cm-1": 20, "speed_km_per_s": 3.4, "lifetime_ps": 32, "percent_of_heat": 2.4}, {"branch": 3, "at": "q = (1/5, 1/7, 0)", "equivalent_wavevectors": 4, "frequency_cm-1": 50, "speed_km_per_s": 5.7, "lifetime_ps": 6.3, "percent_of_heat": 2.4}, {"branch": 2, "at": "q = (0, 1/7, 1/7)", "equivalent_wavevectors": 4, "frequency_cm-1": 31, "speed_km_per_s": 3.3, "lifetime_ps": 16, "percent_of_heat": 2.2}], "heat_capacity_weighted_anharmonic_linewidth_percent_of_frequency": 3.7, "cubic_forces_at_classical_thermal_displacements_percent_of_harmonic": 22, "four_phonon_percent_of_heat_carrying_phonons_scattering": 6, "tunnelling_percent_of_conductivity": 23}, "ground_state": {"method": "r²SCAN", "program": "dft", "energy_above_hull_meV_per_atom": 0, "magnetic_order": "none"}, "notes_on_the_results": {"notes": ["The conductivity would be 5% higher without four-phonon scattering, and unchanged in the relaxation-time approximation.", "Our own correction for the longest sound waves, which phono3py's mesh samples poorly, gives 12% of the conductivity.", "Tunnelling isn't calculated again for the mean values without four-phonon scattering, with one isotope of each element and in grains, but is held at 0.42 W/(m K).", "By the fitted force constants, the lowest optical mode at Γ is 75 cm⁻¹, with 73% of its kinetic energy on Y and 23% on S; and the lowest mode of the waves that double the cell, at q = (1/2, 0, 0), is 45 cm⁻¹, moving the atoms mostly along b, with 46% of its kinetic energy on Y, 34% on S (13% on S4) and 20% on Zr.", "A separate calculation of its harmonic spectrum, by frozen waves, found no imaginary mode at its own wavevectors."]}, "run_times": {"this_property": ["Drawing of randomly displaced supercells: 2 s on 4 vCPUs (Intel Xeon).", "r²SCAN single point, 50 runs: from 18 s (96 atoms, 4 k-points) to 90 s (160 atoms, 6 k-points) on 16 vCPUs (AMD EPYC), summing to 36 min.", "r²SCAN DFPT permittivity and Born charges with their ground state (32 atoms, 24 k-points, further k-points of its own for the field's response): 1.8 min on 16 vCPUs (AMD EPYC).", "phono3py and FourPhonon, phonon Boltzmann transport with three-phonon scattering and randomly sampled four-phonon processes, after a fit of force constants to given forces (32 atoms, 245 three-phonon q-points): 8.2 min on 16 vCPUs (Intel Xeon).", "Together these used 12 vCPU-hours."]}}